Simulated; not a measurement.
{"formula": "Cu2Sc2Ge4O13", "space_group": "P2_1/m", "property": "orbital make-up of the electronic states", "method": {"name": "r²SCAN+U (U = 3 eV on Cu), with Löwdin's projections of the states", "program": "our DFT code", "known_error": "In our tests on eleven compounds of Cr to Ni, VASP's U, which acts on other orbitals than our DFT code's, gave the d states 1 to 9 points more of the valence edge, in one made the lowest empty state another band's, and moved the d states' centre up by up to 0.4 eV and the anion's p down by up to 0.6 in the five where those were compared, while another choice of orbitals often changes a share by 10 to 60% of itself."}, "notes": ["Our DFT code projects the states on free atoms' orbitals, made orthogonal by Löwdin's method, and our own script averages over energy, so counts and shares are approximate.", "A shell's centre is the mean energy of the middle 80% of its filled states, over all its element's atoms, and its marks are the means around their 10% and 90% points. Its count includes its share of the bonds, so a formally empty shell has one too.", "What a shell has below the lowest energy that is counted, as in the 2s bands of N, O and F, is left out, so its count can be short.", "Energies are from the valence-band top, and states are counted down to −12 eV, or −17 for Ge 4s. A shell may have gaps between its marks, so its centre is a mean and needn't be a level. Weight in a distant band can pull a mark far out, and the centre too.", "The U lowers the filled states of the shell that it acts on and raises the empty ones, so these figures depend on its size.", "The shares of the highest filled and the lowest empty state are means over any states that are degenerate with them. Those within 0.3 eV can differ, since a flatter band nearby can outweigh that state.", "The rest of the states lies in shells that aren't named, such as most elements' outer s, or in no orbital, as between the atoms. Most metals' empty p shells aren't projected on, so their neighbours' counts and shares take in part of that weight.", "The d shell of Sc is wide enough to take in part of the neighbours' states, so its weight in the filled states can be too high.", "The remaining notes are on the crystal's structure and ground state.", "In our tests on ten oxides and oxychlorides of divalent Cu, the gap in r²SCAN with a U missed measured ones by 0.4 eV on average, and was from 1.0 too narrow to 0.4 too wide.", "r²SCAN+U can choose the wrong magnetic order, or give one to a crystal that really has none."], "caution": "The crystal's structure or ground state is in some doubt; see the notes after the results.", "values": {"filled_shells": {"Cu 3d": {"electrons_per_atom": 9.2, "centre_eV": -2.93, "lower_mark_eV": -5.0, "upper_mark_eV": -1.0}, "Sc 3d": {"electrons_per_atom": 1.1, "centre_eV": -3.01, "lower_mark_eV": -5.4, "upper_mark_eV": -1.3}, "Ge 4s": {"electrons_per_atom": 0.5, "centre_eV": -7.41, "lower_mark_eV": -8.5, "upper_mark_eV": -5.0}, "Ge 4p": {"electrons_per_atom": 1.0, "centre_eV": -4.34, "lower_mark_eV": -5.9, "upper_mark_eV": -2.4}, "O 2p": {"electrons_per_atom": 5.0, "centre_eV": -2.65, "lower_mark_eV": -5.7, "upper_mark_eV": -0.8}}, "shares_within_0.3_eV_of_the_valence_band_top_percent": {"O 2p": 75, "Cu 3d": 20, "Ge 4p": 1, "Sc 3d": 1, "the rest": 4}, "shares_within_0.3_eV_of_the_conduction_band_bottom_percent": {"Cu 3d": 67, "O 2p": 24, "Ge 4p": 2, "Ge 4s": 1, "Sc 3d": 1, "the rest": 6}, "shares_of_the_highest_filled_state_percent": {"O 2p": 74, "Cu 3d": 20, "Sc 3d": 1, "the rest": 4}, "shares_of_the_lowest_empty_state_percent": {"Cu 3d": 68, "O 2p": 23, "Ge 4p": 3, "Sc 3d": 1, "Ge 4s": 1, "the rest": 6}}, "structure": {"cell": {"a": 4.905, "b": 8.723, "c": 12.352, "beta": 95.82}, "sites": [["Cu", "4f", 0.0474, 0.0031, 0.1229], ["Sc", "4f", 0.0474, 0.5604, 0.3722], ["Ge", "2e", 0.3999, 0.25, 0.4856], ["Ge", "2e", 0.5042, 0.25, 0.7683], ["Ge", "2e", 0.6023, 0.25, 0.007], ["Ge", "2e", 0.6679, 0.25, 0.2472], ["O", "2e", 0.2085, 0.25, 0.6773], ["O", "2e", 0.357, 0.25, 0.8939], ["O", "2e", 0.437, 0.25, 0.1269], ["O", "2e", 0.4493, 0.25, 0.3473], ["O", "2e", 0.7115, 0.25, 0.5669], ["O", "4f", 0.1286, 0.585, 0.7495], ["O", "4f", 0.197, 0.5851, 0.9958], ["O", "4f", 0.2103, 0.0819, 0.4962], ["O", "4f", 0.2899, 0.5871, 0.2403]], "relaxed_in": "r²SCAN+U (U = 3 eV on Cu)", "starting_structure": "a measured one from the Crystallography Open Database"}, "ground_state": {"method": "r²SCAN+U", "program": "our DFT code", "energy_above_hull_meV_per_atom": 8, "magnetic_order": "antiferromagnetic"}, "notes_on_the_results": {"notes": ["The remaining notes are on the crystal's structure and ground state.", "The electrons with a U may settle in several states, and this is the lowest that a search found in this cell."]}, "run_times": {"this_property": ["Our DFT code, r²SCAN+U single point with density of states (42 atoms, 45 k-points, 420-point k-mesh for the density of states, spin-polarised): 8.5 min on 16 vCPUs (AMD EPYC)."]}}